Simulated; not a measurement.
{"formula": "LaNb2Ir2", "space_group": "I4/mmm", "property": "relaxed structure and formation energy", "method": {"name": "r²SCAN", "program": "dft", "known_error": "On alloys and other crystals with few anions or none in our tests, it missed measured formation enthalpies by 0.05 eV per atom and volumes by 1.5% on average. Its competing phases and elements may have used any of our builds. Put on one zero, their energies agreed within 0.13 meV per atom in nine of ten, but about one magnetic run in fifty ended in another state."}, "notes": ["A learned potential took the relaxation's first steps, and DFT finished it. No distortion of lower symmetry was looked for, except any that an order of spins or orbitals brings, so the crystal may be unstable against one.", "The values with spin–orbit coupling rest on a further run, with no atom moved. All the others leave it out.", "The hull is built from a list of measured and predicted phases of these elements, in the same method. Most of those were relaxed by a learned potential and then loosely by DFT, which in a few left the potential's cell as it was.", "In our tests the cohesive energies of 22 transition metals missed by 0.4 eV per atom on average, and a compound carries its elements' errors in proportion.", "The states at the Fermi level are averaged over about 0.1 eV.", "The formation energy is relative to double hcp La, bcc Nb and fcc Ir.", "Our list of phases has no other structure of this formula, so none was compared."], "structure": {"cell": {"a": 4.486, "c": 10.569}, "sites": [["La", "2a", 0, 0, 0], ["Nb", "4d", 0, 0.5, 0.25], ["Ir", "4e", 0, 0, 0.3714]], "relaxed_in": "r²SCAN", "before_relaxation": {"source": "a calculated one from the Alexandria database", "space_group": "I4/mmm", "cell": {"a": 4.508, "c": 10.576}, "sites": [["La", "2a", 0, 0, 0], ["Nb", "4d", 0, 0.5, 0.25], ["Ir", "4e", 0, 0, 0.3725]]}}, "values": {"formation_energy_eV_per_atom": -0.631, "energy_above_hull_meV_per_atom": 1, "cohesive_energy_eV_per_atom": 6.84, "band_gap_eV": 0.0, "states_at_fermi_level_per_eV_per_atom": 0.6, "unenhanced_sommerfeld_coefficient_mJ_per_K2_per_mol_of_atoms": 1.42, "density_g_per_cm3": 11.07, "volume_Å3_per_atom": 21.27, "magnetic_order": "none", "formation_energy_with_spin_orbit_eV_per_atom": -0.635, "band_gap_with_spin_orbit_eV": 0.0, "states_at_fermi_level_with_spin_orbit_per_eV_per_atom": 0.61, "dimensions_of_bonding": 3, "is_polar": false, "nearest_neighbours_Å": {"Nb–Ir": 2.58, "La–Ir": 3.45}, "neighbours": {"La": "8 Ir at 3.45 Å and 8 Nb at 3.47 Å", "Nb": "4 Ir at 2.58 Å, 4 Nb at 3.17 Å and 4 La at 3.47 Å [distorted cuboctahedron]", "Ir": "4 Nb at 2.58 Å, 1 Ir at 2.72 Å and 4 La at 3.45 Å"}, "lowest_mixture_of_other_formulas": [{"formula": "LaIr", "space_group": "P6_3/mmc", "share_of_atoms": 0.4, "formation_energy_eV_per_atom": -0.8, "structure_is_from": "Alexandria"}, {"formula": "Nb3Ir", "space_group": "Pm-3n", "share_of_atoms": 0.4, "formation_energy_eV_per_atom": -0.487, "structure_is_from": "the Materials Project"}, {"formula": "NbIr", "space_group": "Cmcm", "share_of_atoms": 0.2, "formation_energy_eV_per_atom": -0.59}], "energy_above_that_mixture_meV_per_atom": 1}, "notes_on_the_results": {"notes": ["No lower state came from starting with parallel or opposed spins."]}, "run_times": {"relaxation_and_ground_state": ["The learned potential PET-MAD, first guess at the structure, which DFT may not use (5 atoms): 14 s on 4 vCPUs (AMD EPYC).", "r²SCAN single point, 11 runs: from 7 s (5 atoms, 288 k-points, light settings) to 23 s (10 atoms, 144 k-points, spin-polarised, light settings) on 4 vCPUs (AMD EPYC), summing to 2.5 min.", "r²SCAN relaxation (5 atoms, 400 k-points, 6 steps): 15 s on 4 vCPUs (AMD EPYC).", "r²SCAN single point with band energies (5 atoms, 400 k-points, bands at 199 k-points): 14 s on 4 vCPUs (AMD EPYC).", "r²SCAN single point with density of states (5 atoms, 243 k-points, 1,944-point k-mesh for the density of states): 11 s on 4 vCPUs (AMD EPYC).", "r²SCAN+SOC single point with density of states (5 atoms, 243 k-points, 1,944-point k-mesh for the density of states): 12 s on 16 vCPUs (AMD EPYC).", "Together these used 17 vCPU-minutes."]}}